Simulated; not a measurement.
{"formula": "BaB2Se6", "space_group": "Cmce", "property": "orbital make-up of the electronic states", "method": {"name": "r²SCAN, with Löwdin's projections of the states", "program": "our DFT code", "known_error": "In our tests on 61 crystals, our DFT code and VASP agreed within 0.05 eV on a centre and 1 point on a share nine times in ten, but another choice of orbitals often changes a share by 10 to 60% of itself, and typically moves a centre by 0.1 eV, or by 0.3 for an early metal's d and 0.7 for a metal's p."}, "notes": ["Our DFT code projects the states on free atoms' orbitals, made orthogonal by Löwdin's method, and our own script averages over energy, so counts and shares are approximate.", "A shell's centre is the mean energy of the middle 80% of its filled states, over all its element's atoms, and its marks are the means around their 10% and 90% points. Its count includes its share of the bonds, so a formally empty shell has one too.", "Energies are from the valence-band top, and states are counted down to −17 eV. A shell may have gaps between its marks, so its centre is a mean and needn't be a level. Weight in a distant band can pull a mark far out, and the centre too.", "The shares of the highest filled and the lowest empty state are means over any states that are degenerate with them. Those within 0.3 eV can differ, since a flatter band nearby can outweigh that state.", "The rest of the states lies in shells that aren't named, such as most elements' outer s, or in no orbital, as between the atoms. Most metals' empty p shells aren't projected on, so their neighbours' counts and shares take in part of that weight.", "The empty d shell of Ba is projected on for the shares, and not for the counts.", "The d shell of Ba is wide enough to take in part of the neighbours' states, so its weight in the filled states can be too high.", "These states are calculated without spin–orbit coupling, which would split Ba 5p and Se 4p.", "The remaining notes are on the crystal's structure and ground state.", "The gap in r²SCAN is typically 20 to 30% too narrow, by our tests."], "structure": {"cell": {"a": 11.398, "b": 7.715, "c": 10.515}, "sites": [["Ba", "4a", 0, 0, 0], ["B", "8d", 0.3867, 0, 0], ["Se", "8f", 0, 0.0993, 0.3634], ["Se", "16g", 0.208, 0.1853, 0.5921]], "relaxed_in": "r²SCAN", "starting_structure": "a measured one from the Crystallography Open Database"}, "values": {"filled_shells": {"Ba 5p": {"electrons_per_atom": 6.0, "centre_eV": -13.11, "lower_mark_eV": -13.3, "upper_mark_eV": -12.8}, "B 2p": {"electrons_per_atom": 2.3, "centre_eV": null, "lower_mark_eV": null, "upper_mark_eV": -2.0}, "Se 4p": {"electrons_per_atom": 4.3, "centre_eV": -2.77, "lower_mark_eV": -6.3, "upper_mark_eV": -0.6}}, "shares_within_0.3_eV_of_the_valence_band_top_percent": {"Se 4p": 93, "Ba 5d": 4, "B 2p": 1, "the rest": 2}, "shares_within_0.3_eV_of_the_conduction_band_bottom_percent": {"Se 4p": 80, "B 2p": 3, "Ba 5d": 2, "the rest": 15}, "shares_of_the_highest_filled_state_percent": {"Se 4p": 97, "B 2p": 1, "the rest": 2}, "shares_of_the_lowest_empty_state_percent": {"Se 4p": 83, "Ba 5d": 2, "the rest": 14}}, "ground_state": {"method": "r²SCAN", "program": "our DFT code", "energy_above_hull_meV_per_atom": 4, "magnetic_order": "none"}, "notes_on_the_results": {"notes": ["Part of B 2p lies far down, among the s bands, which pull its lower mark down to −13.6 eV, and can pull its centre too, which comes out at −6.10 eV, so neither is given as a value.", "The highest energy at which Ba 5p holds most of the states is −13.00 eV, and the next band begins 0.20 eV above that."]}, "run_times": {"this_property": ["Our DFT code, r²SCAN single point with density of states, 2 runs (18 atoms, 48 k-points, 486-point k-mesh for the density of states): 33 to 40 s each on 16 vCPUs (AMD EPYC).", "Of these, the runs added for the analysis of the shells (methods run: r²SCAN) used 11 vCPU-minutes.", "Of these, the runs added for the analysis of the band edges (methods run: r²SCAN) used 8.8 vCPU-minutes.", "A calculation may also rest on runs that weren't added for it."]}}